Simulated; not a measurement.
{"material": "amorphous SiO₂/largely crystalline HfO₂ with an oxide layer of 75% P and 25% Ti", "family": "dipole layers between amorphous silica and largely crystalline hafnia", "design": {"dopant": "P", "codopant": "Ti", "share": 25}, "added_cations_1e14_per_cm2": {"P": 5.44, "Ti": 1.81}, "method": "Learned potentials made this structure. NEP89 quenched the two films, and PET-MAD relaxed them, and then, with every mass set to 25 u, melted the middle of the stack at 5000 K, held it at 3200 K for 4.5 ps, cooled it to 1400 K in 9 ps and then to 100 K, and relaxed it. r²SCAN at 500 eV (PAW, Γ point, dipole correction) then relaxed it for up to 12 steps, towards 0.12 eV/Å. Atoms tagged 0 stayed where the potentials put them, and those tagged 2 moved as one body. The undoped stacks' and crystalline oxides' values were calculated beforehand in the DFT code, with the same PAW files. A threshold shift is the vacuum step of a blank, which is the same stack with a layer of HfO₂, less this stack's. Each film's order is measured by the strongest Bragg peak of its outermost 12 cations, which is 1 in a perfect crystal. With only that many atoms, even a glass has a sizeable peak by chance. They are mostly atoms that are held during the melt, so either film can be less ordered nearer the layer. A cell counts only if a chain of bonds to oxygen joins the silica to the hafnia. By our own rule, a bond is within 1.25 times the sum of two covalent radii, or 3.1 Å for Ag, Cd, Hg, Tl, Pb, Bi and Po. This test wasn't applied to the blank's cells, or to those of the check against measurements. In trials with P alone, no chain of bonds joined the silica to the hafnia in 3 of 16 cells. The shift of such a cell is that of two separate faces with the oxide between them, and not of a bonded gate stack.", "check_against_measurements": "This method missed its check: for six elements, differences between mean shifts were 0.32 V off, where 0.25 was allowed and predicting no change gives 0.44. That supports a large change's direction, and not its size. The other quantities are unchecked. No measured shift was compared for P. Measured with Ti alone, in other stacks: about +0.25 V for 1 nm of its oxide (Maeng et al., Applied Physics Letters 96, 082905, 2010).", "limits": "There is no silicon channel, gate metal or fixed charge, and the layer was put at the interface by hand. The potentials have no explicit long-range electrostatics. PET-MAD's energies favour large dipoles more than r²SCAN's do, so it probably exaggerates differences between layers. The slab's free faces can set its gap. The melt's height is fixed by an assumed volume for each oxide, which the added thickness mostly repeats.", "zero_of_the_shifts": "The blank only adds HfO₂ to HfO₂, which should shift nothing, yet its vacuum step lies 0.26 ± 0.05 V from that of the stack with no layer, for an unknown cause. So the zero of these shifts is unsure by about that much, and those from the blank were mostly more negative than the measured ones.", "threshold_shift_of_all_cells_V": {"mean": -0.419, "standard_error": 0.09, "cells": 112, "mean_from_the_stack_with_no_layer": -0.178}, "r2SCAN": {"vacuum_step_hafnia_less_silica_eV": -1.714, "slab_gap_eV": 1.654, "highest_filled_state_shares": {"Si": 0.0, "O": 0.95, "Hf": 0.0, "P": 0.04, "Ti": 0.01}, "lowest_empty_state_shares": {"Si": 0.0, "O": 0.17, "Hf": 0.01, "P": 0.02, "Ti": 0.8}, "threshold_shift_V": 0.241, "largest_force_left_eV_per_angstrom": 0.092, "dopants": {"P": {"effective_coordination_number": 3.84, "oxygen_bond_angstrom": 1.536, "share_of_its_oxygens_on_Si": 0.13, "share_of_its_oxygens_on_Hf": 0.48}, "Ti": {"effective_coordination_number": 3.97, "oxygen_bond_angstrom": 1.852, "share_of_its_oxygens_on_Si": 0.11, "share_of_its_oxygens_on_Hf": 0.22}}, "strongest_Bragg_peak_of_the_outermost": {"Hf": 1.0, "Si": 0.69}, "fewest_bonds_to_cut_to_part_the_films": 4, "Si_O_Si_bridges": 46, "oxygens_on_one_Si": 4, "O_O_bonds": 0}, "structure_from_the_learned_potentials": {"cell_angstrom": [10.5, 10.5, 30.0], "elements": "Si Si O O O O O Si O O Si O O O Si O O O Si O O Si Si O O O O Si O O O O Si O Si O Si O Si O O O O O Si O Si Si Si O O Si Si O O O O O O Si O O O O O Si O Si Si O Si O O O O Hf O Hf Hf Hf O O O O O O Hf Hf Hf O O O Hf Hf Hf O O O O O Hf O O O O Hf Hf O O Hf O Hf O O O Hf Hf O O O Hf Hf O O Hf O Hf Hf O Hf O Hf O O O O O O O O O O O O O O P O O P O Ti P O O O P O O P O P O O O O O O O O Ti", "tags": "000111010100000011001001000110110001111011011111100000000101101100010110222122122112112112122112112122221111222212121212121111222122111111112222111111111111111111111111111", "positions_angstrom": [[7.484, 8.54, 6.179], [7.099, 0.85, 6.167], [1.597, 6.34, 5.836], [5.138, 0.574, 12.125], [5.406, 4.537, 12.127], [8.517, 9.765, 11.701], [4.735, 9.194, 8.845], [1.511, 7.858, 10.904], [6.748, 2.186, 5.301], [0.224, 0.51, 10.929], [2.865, 2.581, 6.304], [6.34, 3.605, 7.411], [8.898, 7.745, 6.226], [1.711, 3.65, 5.867], [1.023, 4.974, 6.478], [5.766, 0.5, 7.067], [2.805, 5.097, 12.469], [8.09, 4.548, 11.869], [5.43, 6.338, 5.942], [4.28, 2.982, 5.664], [6.6, 2.486, 10.993], [6.027, 9.98, 8.318], [9.657, 0.68, 7.997], [10.118, 2.962, 11.378], [5.428, 6.012, 7.557], [2.886, 7.628, 7.793], [1.308, 4.886, 8.08], [3.865, 4.094, 11.818], [1.625, 6.425, 10.158], [9.919, 5.189, 6.286], [6.553, 0.214, 9.687], [0.122, 5.306, 12.53], [6.574, 5.019, 8.194], [10.076, 2.051, 8.792], [5.82, 3.424, 5.871], [1.833, 2.314, 10.143], [5.707, 1.168, 10.69], [3.539, 2.617, 12.41], [1.537, 5.95, 12.96], [6.456, 7.503, 5.513], [4.36, 1.502, 9.851], [9.885, 5.099, 9.995], [7.07, 8.876, 7.727], [1.76, 7.498, 12.464], [6.683, 4.091, 11.204], [6.528, 4.83, 9.773], [9.666, 4.5, 11.486], [3.894, 1.152, 12.99], [9.712, 9.789, 10.622], [3.097, 2.569, 7.903], [2.08, 8.963, 5.707], [1.762, 10.338, 6.538], [2.645, 7.499, 6.189], [8.332, 1.097, 7.187], [2.472, 10.2, 7.981], [7.482, 9.965, 5.367], [10.321, 6.966, 8.237], [2.608, 8.815, 10.23], [4.007, 6.961, 5.499], [0.542, 5.829, 9.143], [2.628, 0.154, 13.126], [2.395, 1.121, 5.783], [9.305, 10.011, 9.066], [3.726, 4.003, 10.194], [0.201, 0.15, 6.867], [9.241, 6.435, 7.116], [7.943, 5.784, 7.807], [0.285, 1.984, 10.291], [3.154, 8.936, 8.715], [0.019, 8.4, 10.73], [3.251, 2.611, 9.483], [5.884, 4.93, 5.215], [5.609, 4.224, 22.769], [5.611, 7.724, 22.762], [8.137, 0.73, 22.963], [0.42, 7.815, 20.652], [8.134, 7.728, 22.96], [4.352, 0.724, 24.346], [5.59, 0.794, 20.48], [9.602, 4.226, 24.358], [2.882, 7.721, 22.953], [4.369, 9.492, 20.98], [4.291, 5.901, 20.434], [0.362, 0.737, 22.765], [2.199, 4.263, 19.104], [1.416, 6.042, 21.14], [4.354, 4.222, 24.352], [5.371, 5.494, 15.881], [2.865, 2.188, 18.703], [5.642, 2.476, 24.726], [4.165, 2.596, 20.239], [0.358, 4.224, 22.775], [9.603, 7.727, 24.347], [7.942, 5.55, 19.537], [0.779, 4.245, 20.592], [3.203, 2.47, 24.781], [1.64, 0.588, 19.126], [9.268, 1.655, 19.69], [0.394, 9.479, 24.709], [6.854, 7.372, 19.035], [1.771, 9.475, 23.242], [0.36, 7.723, 22.764], [2.886, 0.727, 22.956], [3.204, 9.472, 24.767], [6.859, 6.843, 16.01], [0.278, 0.677, 20.613], [5.392, 4.12, 20.684], [9.673, 9.499, 20.361], [8.453, 5.982, 24.78], [9.606, 0.728, 24.35], [5.613, 0.734, 22.767], [1.767, 2.474, 23.255], [3.822, 2.425, 16.888], [5.642, 9.475, 24.714], [9.342, 7.144, 19.683], [7.019, 5.976, 23.251], [3.104, 6.184, 18.74], [8.134, 4.227, 22.972], [1.739, 7.822, 19.187], [3.204, 5.977, 24.778], [5.497, 7.701, 20.522], [7.021, 9.479, 23.25], [1.386, 2.4, 21.079], [8.346, 5.458, 17.501], [8.279, 8.801, 19.014], [4.507, 5.398, 17.559], [4.351, 7.721, 24.341], [1.766, 5.971, 23.254], [8.455, 9.478, 24.778], [3.021, 9.48, 19.542], [0.393, 5.979, 24.726], [7.018, 2.478, 23.257], [8.653, 0.028, 17.922], [1.164, 2.437, 17.326], [4.166, 0.53, 18.89], [6.528, 4.256, 19.151], [4.225, 7.966, 18.9], [2.158, 6.606, 16.904], [6.876, 9.475, 20.621], [9.124, 5.851, 15.38], [8.455, 2.477, 24.785], [5.642, 5.976, 24.718], [0.394, 2.474, 24.729], [2.883, 4.223, 22.969], [3.948, 6.798, 15.127], [4.237, 1.49, 14.607], [8.295, 1.415, 18.492], [4.317, 3.973, 14.938], [10.165, 3.076, 15.384], [8.65, 9.914, 13.329], [2.137, 2.868, 15.048], [1.348, 9.924, 14.237], [0.858, 2.28, 15.864], [9.497, 4.425, 20.006], [6.803, 5.972, 21.192], [6.579, 2.448, 21.241], [8.337, 6.67, 16.41], [10.327, 9.594, 13.466], [7.974, 8.777, 13.974], [3.681, 2.7, 15.409], [0.866, 0.799, 15.421], [2.47, 7.008, 15.491], [6.837, 1.283, 18.936], [6.973, 4.085, 15.601], [8.49, 0.834, 13.7], [2.065, 8.477, 15.224], [8.849, 7.918, 17.088], [1.599, 9.526, 21.152], [1.591, 6.083, 14.583], [8.474, 2.561, 17.485], [8.577, 3.982, 16.184]]}, "structure_after_r2SCAN": {"cell_angstrom": [10.5, 10.5, 30.0], "elements": "Si Si O O O O O Si O O Si O O O Si O O O Si O O Si Si O O O O Si O O O O Si O Si O Si O Si O O O O O Si O Si Si Si O O Si Si O O O O O O Si O O O O O Si O Si Si O Si O O O O Hf O Hf Hf Hf O O O O O O Hf Hf Hf O O O Hf Hf Hf O O O O O Hf O O O O Hf Hf O O Hf O Hf O O O Hf Hf O O O Hf Hf O O Hf O Hf Hf O Hf O Hf O O O O O O O O O O O O O O P O O P O Ti P O O O P O O P O P O O O O O O O O Ti", "tags": "000111010100000011001001000110110001111011011111100000000101101100010110222122122112112112122112112122221111222212121212121111222122111111112222111111111111111111111111111", "positions_angstrom": [[7.484, 8.54, 6.179], [7.099, 0.85, 6.167], [1.597, 6.34, 5.836], [5.24, 0.553, 12.098], [5.461, 4.542, 12.129], [8.606, 9.788, 11.737], [4.735, 9.194, 8.845], [1.536, 7.839, 10.901], [6.748, 2.186, 5.301], [0.302, 0.497, 10.885], [2.865, 2.581, 6.304], [6.34, 3.605, 7.411], [8.898, 7.745, 6.226], [1.711, 3.65, 5.867], [1.023, 4.974, 6.478], [5.766, 0.5, 7.067], [2.857, 5.066, 12.463], [8.13, 4.549, 11.878], [5.43, 6.338, 5.942], [4.28, 2.982, 5.664], [6.647, 2.496, 10.965], [6.027, 9.98, 8.318], [9.657, 0.68, 7.997], [10.122, 2.937, 11.375], [5.428, 6.012, 7.557], [2.886, 7.628, 7.793], [1.308, 4.886, 8.08], [3.928, 4.08, 11.811], [1.654, 6.418, 10.144], [9.919, 5.189, 6.286], [6.586, 0.217, 9.665], [0.18, 5.263, 12.553], [6.574, 5.019, 8.194], [10.076, 2.051, 8.792], [5.82, 3.424, 5.871], [1.853, 2.368, 10.148], [5.754, 1.178, 10.665], [3.636, 2.599, 12.415], [1.597, 5.92, 12.964], [6.456, 7.503, 5.513], [4.386, 1.504, 9.85], [9.917, 5.1, 10.017], [7.07, 8.876, 7.727], [1.792, 7.467, 12.457], [6.728, 4.099, 11.197], [6.556, 4.838, 9.773], [9.706, 4.485, 11.5], [4.011, 1.132, 12.975], [9.762, 9.788, 10.619], [3.097, 2.569, 7.903], [2.08, 8.963, 5.707], [1.762, 10.338, 6.538], [2.645, 7.499, 6.189], [8.332, 1.097, 7.187], [2.472, 10.2, 7.981], [7.482, 9.965, 5.367], [10.321, 6.966, 8.237], [2.622, 8.811, 10.234], [4.007, 6.961, 5.499], [0.552, 5.833, 9.143], [2.742, 0.136, 13.095], [2.395, 1.121, 5.783], [9.313, 10.012, 9.073], [3.785, 4.0, 10.187], [0.201, 0.15, 6.867], [9.241, 6.435, 7.116], [7.943, 5.784, 7.807], [0.315, 1.986, 10.277], [3.154, 8.936, 8.715], [0.048, 8.386, 10.722], [3.28, 2.617, 9.479], [5.884, 4.93, 5.215], [5.895, 4.187, 22.759], [5.897, 7.688, 22.753], [8.422, 0.694, 22.953], [0.708, 7.777, 20.635], [8.419, 7.692, 22.95], [4.638, 0.687, 24.336], [5.882, 0.767, 20.463], [9.888, 4.19, 24.348], [3.168, 7.684, 22.944], [4.661, 9.448, 20.978], [4.593, 5.86, 20.391], [0.648, 0.7, 22.755], [2.509, 4.243, 19.094], [1.702, 6.009, 21.14], [4.64, 4.185, 24.342], [5.598, 5.492, 15.783], [3.142, 2.146, 18.701], [5.928, 2.439, 24.716], [4.463, 2.566, 20.225], [0.644, 4.188, 22.765], [9.888, 7.691, 24.337], [8.236, 5.513, 19.504], [1.08, 4.217, 20.578], [3.489, 2.433, 24.771], [1.924, 0.543, 19.118], [9.567, 1.633, 19.665], [0.68, 9.442, 24.699], [7.14, 7.345, 19.02], [2.056, 9.438, 23.232], [0.646, 7.686, 22.755], [3.172, 0.691, 22.946], [3.489, 9.435, 24.757], [7.1, 6.814, 15.99], [0.57, 0.646, 20.596], [5.692, 4.082, 20.67], [9.982, 9.469, 20.313], [8.738, 5.946, 24.77], [9.892, 0.692, 24.34], [5.899, 0.698, 22.757], [2.052, 2.438, 23.245], [4.085, 2.356, 16.882], [5.928, 9.439, 24.704], [9.622, 7.124, 19.665], [7.304, 5.94, 23.242], [3.403, 6.156, 18.699], [8.42, 4.191, 22.962], [2.034, 7.778, 19.184], [3.49, 5.94, 24.768], [5.793, 7.66, 20.501], [7.307, 9.442, 23.24], [1.68, 2.368, 21.064], [8.602, 5.438, 17.473], [8.568, 8.774, 18.987], [4.792, 5.406, 17.479], [4.637, 7.685, 24.332], [2.052, 5.935, 23.244], [8.741, 9.441, 24.768], [3.32, 9.443, 19.542], [0.679, 5.942, 24.716], [7.304, 2.442, 23.247], [8.951, 0.008, 17.897], [1.413, 2.409, 17.348], [4.45, 0.498, 18.896], [6.826, 4.212, 19.139], [4.521, 7.935, 18.887], [2.411, 6.591, 16.88], [7.177, 9.434, 20.622], [9.362, 5.818, 15.351], [8.74, 2.44, 24.776], [5.928, 5.939, 24.708], [0.68, 2.437, 24.719], [3.169, 4.187, 22.959], [4.123, 6.738, 15.033], [4.409, 1.427, 14.581], [8.585, 1.387, 18.475], [4.581, 3.902, 14.931], [10.421, 3.043, 15.379], [8.778, 9.827, 13.368], [2.377, 2.854, 15.08], [1.506, 9.903, 14.234], [1.107, 2.255, 15.885], [9.804, 4.413, 19.988], [7.106, 5.93, 21.175], [6.873, 2.411, 21.232], [8.578, 6.639, 16.376], [10.492, 9.619, 13.449], [8.23, 8.587, 13.939], [3.92, 2.646, 15.408], [1.108, 0.77, 15.456], [2.661, 6.97, 15.447], [7.133, 1.236, 18.934], [7.22, 4.073, 15.574], [8.536, 0.699, 13.842], [2.264, 8.442, 15.179], [9.107, 7.878, 17.057], [1.886, 9.487, 21.143], [1.726, 6.056, 14.587], [8.736, 2.536, 17.472], [8.819, 3.954, 16.158]]}, "notes_on_the_results": {"note": "This is one small cell. Its step scatters from cell to cell by 0.6 to 1.2 V, depending on the layer, so only the mean of many is a prediction. A state's shares are as the DFT code divides it among the atoms, and another division would give other shares. In 32 of the 112 cells in the mean, cutting 3 bonds or fewer would part the two films. The other 80 have a mean shift of −0.44 ± 0.11 V."}, "run_times": ["melt and quench of 2 cells with the learned potential PET-MAD, 64 runs (171 atoms): 2,286 to 6,537 s each on 4 vCPUs (AMD EPYC, Intel Xeon).", "r²SCAN relaxation, 127 runs (171 atoms): 95 to 1,172 s each on 16 vCPUs (AMD EPYC, Intel Xeon).", "HSE06 single point, 3 runs (171 atoms): 509 to 821 s each on 16 vCPUs (AMD EPYC, Intel Xeon)."]}